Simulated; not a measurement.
{"formula": "SnSb2F8", "space_group": "C2/m", "property": "phonon spectrum", "method": {"name": "harmonic phonons by finite displacements in r²SCAN+rVV10", "program": "Our DFT code for the forces and phonopy 4.13 for the dynamical matrices, with our own scripts for the force constants, their interpolation and the sums", "known_error": "In our tests of r²SCAN, 11 of 136 crystals with a measured structure had an imaginary mode, and in 7 crystals whose lowest mode was at 20i to 73i cm⁻¹, VASP's lay within 9 cm⁻¹ of it. Those tests had phonopy's usual interpolation, and not this one, which hasn't been tested against measurement. It's least sure for the softest sound waves, which it can make too stiff or too soft, above all in layers, chains or molecules."}, "notes": ["The force constants are from frozen waves at 6 distinct wavevectors, on a superlattice that is at least 9 Å across.", "The LO–TO splitting is from Born charges and ε∞ found by perturbation theory in our DFT code with r²SCAN.", "The optical frequencies at Γ are without the shift of the longitudinal modes.", "The zone's boundary is listed only where a wave doubles the cell.", "A negative frequency is an imaginary one.", "Wavevectors q are in the reciprocal axes of the conventional cell.", "The values leave out spin–orbit coupling.", "The remaining notes are on the crystal's structure and ground state.", "The gap of a halide in r²SCAN+rVV10 is typically 25 to 35% too narrow, by our tests."], "caution": "Some of these results are doubtful; see the notes after them.", "values": {"has_imaginary_modes": true, "most_imaginary_frequency_cm-1": -83, "most_imaginary_at": "q = (1, 0, 1/2)", "highest_frequency_cm-1": 551, "optical_frequencies_at_gamma_cm-1": [-55, -50, -38, 44, 77, 80, 84, 85, 107, 119, 131, 134, 160, 185, 213, 226, 228, 234, 242, 247, 288, 294, 333, 350, 367, 411, 423, 438, 459, 504], "highest_longitudinal_frequency_at_gamma_cm-1": 546, "frequencies_at_zone_boundary_cm-1": {"q = (1, 0, 1/2)": [-83, -74, -36, -31, 24, 57, 70, 75, 80, 90, 97, 98, 112, 131, 162, 169, 184, 195, 230, 243, 247, 249, 260, 292, 303, 331, 360, 392, 410, 414, 429, 516, 521], "q = (1/2, 1/2, 1/2)": [-79, -59, -31, 10, 44, 51, 65, 78, 88, 92, 94, 117, 129, 142, 152, 159, 187, 216, 230, 240, 254, 264, 278, 278, 291, 311, 388, 399, 402, 412, 425, 499, 531], "q = (0, 0, 1/2)": [-76, -41, -9, 43, 47, 64, 65, 70, 95, 96, 109, 115, 129, 143, 160, 168, 170, 210, 217, 244, 255, 261, 266, 277, 291, 339, 370, 399, 402, 409, 422, 481, 551], "q = (1/2, 1/2, 0)": [-52, 16, 28, 30, 42, 53, 59, 65, 66, 85, 88, 95, 108, 143, 159, 174, 198, 216, 232, 235, 244, 254, 282, 290, 298, 320, 375, 399, 402, 439, 442, 485, 494], "q = (1, 0, 0)": [-42, -38, -31, 24, 40, 51, 53, 67, 75, 85, 105, 121, 128, 129, 133, 169, 212, 222, 231, 235, 243, 250, 272, 274, 316, 317, 358, 385, 405, 411, 448, 472, 533]}, "dispersion_cm-1": {"(ζ, 0, 0)": {"ζ = 0": [-55, -38, 0, 0, 0, 39, 77, 78, 80, 85, 107, 119, 131, 134, 136, 164, 185, 226, 228, 234, 239, 242, 287, 294, 333, 334, 350, 367, 423, 438, 459, 469, 531], "ζ = 1/2*": [-46, -33, 14, 21, 42, 48, 65, 73, 77, 84, 94, 108, 111, 128, 156, 180, 199, 219, 225, 239, 242, 245, 279, 291, 312, 333, 354, 376, 419, 424, 448, 474, 533], "ζ = 1": [-42, -38, -31, 24, 40, 51, 53, 67, 75, 85, 105, 121, 128, 129, 133, 169, 212, 222, 231, 235, 243, 250, 272, 274, 316, 317, 358, 385, 405, 411, 448, 472, 533]}, "(0, ζ, 0)": {"ζ = 0": [-51, -50, -38, 0, 0, 0, 44, 77, 80, 84, 91, 116, 119, 134, 160, 185, 198, 213, 228, 234, 242, 243, 247, 288, 294, 333, 367, 411, 423, 429, 438, 459, 504], "ζ = 1/2*": [-44, -35, -30, 14, 37, 43, 57, 70, 72, 83, 87, 108, 128, 150, 153, 159, 212, 223, 226, 236, 242, 243, 278, 291, 292, 318, 374, 393, 418, 421, 444, 488, 495], "ζ = 1": [-42, -38, -31, 24, 40, 51, 53, 67, 75, 85, 105, 121, 128, 129, 133, 169, 212, 222, 231, 235, 243, 250, 272, 274, 316, 317, 358, 385, 405, 411, 448, 472, 533]}, "(0, 0, ζ)": {"ζ = 0": [-55, -49, -38, 0, 0, 0, 75, 77, 80, 85, 107, 119, 121, 131, 134, 160, 185, 226, 228, 234, 235, 242, 288, 294, 333, 350, 357, 367, 417, 423, 438, 459, 546], "ζ = 1/4*": [-62, -23, -15, 28, 36, 59, 61, 79, 81, 89, 105, 111, 131, 134, 143, 167, 179, 217, 226, 241, 242, 248, 276, 292, 310, 345, 359, 388, 410, 414, 433, 468, 548], "ζ = 1/2": [-76, -41, -9, 43, 47, 64, 65, 70, 95, 96, 109, 115, 129, 143, 160, 168, 170, 210, 217, 244, 255, 261, 266, 277, 291, 339, 370, 399, 402, 409, 422, 481, 551]}}, "density_of_states": {"bin_width_cm-1": 40, "percent_of_modes": [6, 12, 12, 8, 6, 8, 10, 8, 2, 6, 8, 2, 3, 2], "percent_imaginary": 8.0}, "mean_frequency_cm-1": null, "zero_point_energy_meV_per_atom": null, "vibrational_entropy_J_per_K_mol_atoms": null, "isochoric_heat_capacity_J_per_K_mol_atoms": null}, "structure": {"cell": {"a": 10.718, "b": 7.467, "c": 4.637, "beta": 103.31}, "sites": [["Sn", "2a", 0, 0, 0], ["Sb", "4i", 0.3069, 0, 0.5377], ["F", "4i", 0.1239, 0, 0.657], ["F", "4i", 0.4077, 0, 0.222], ["F", "8j", 0.1968, 0.1746, 0.2509]], "relaxed_in": "r²SCAN+rVV10", "starting_structure": "a calculated one from the Alexandria database"}, "ground_state": {"method": "r²SCAN+rVV10", "program": "our DFT code", "energy_above_hull_meV_per_atom": 120, "magnetic_order": "none"}, "notes_on_the_results": {"notes": ["For the interpolation, each force constant, apart from the dipoles' part, which is summed by Ewald's method, is shared among its pair's periodic images, with weights that fall as the seventh power of their distance, and the shares are then adjusted to meet Born and Huang's conditions of rotational invariance and zero stress. That leaves the modes at the superlattice's own wavevectors as they were calculated.", "There are imaginary modes at 6 of the 6 wavevectors that were calculated. The lowest calculated mode is 83i cm⁻¹ at q = (1, 0, 1/2). It has 93% of its kinetic energy on F. F moves furthest. So the crystal would distort at 0 K, unless zero-point motion prevents it. Heat can make such a structure stable, which harmonic phonons can't show.", "The sums over the modes don't count as values, since they need every mode to be real. With every imaginary mode, which is 8.0% of all, taken as a real one of the same size, the sums over the zone give a mean frequency of 209 cm⁻¹, a zero-point energy of 38.9 meV per atom, and at 298 K an entropy of 34.6 and a heat capacity of 22.3 J/(K·mol of atoms).", "The dispersion's lines are in the reciprocal axes of the conventional cell, and run from Γ up to the wave that doubles the primitive cell. A point with * is interpolated, which is least sure for the lowest branches, and can make a real mode imaginary, or an imaginary one real. At ζ = 0 the longitudinal modes have their shift for that direction. On a superlattice under 10 Å across, a low mode with * can be off by half or more, as one was in our test of HfVGe."]}, "run_times": {"this_property": ["Our DFT code, r²SCAN+rVV10 single point, 23 runs (11 atoms, 64 k-points): 17 to 31 s each on 4 vCPUs (Intel Xeon), summing to 9.3 min.", "Our DFT code, r²SCAN+rVV10 single point, 69 runs (22 atoms, 32 k-points): 5 to 25 s each on 16 vCPUs, summing to 12 min.", "Our DFT code, r²SCAN DFPT permittivity and Born charges with their ground state (11 atoms, 60 k-points, further k-points of its own for the field's response): 8 s on 16 vCPUs (AMD EPYC).", "phonopy, phonon spectrum and thermal properties from given force constants (11 atoms): 2 s on 4 vCPUs (AMD EPYC).", "phonopy, phonon spectrum and thermal properties from given force constants (11 atoms): 21 s on 1 vCPU (Intel Xeon).", "phonopy, phonon density of states from given force constants (11 atoms): 7 s on 1 vCPU (Intel Xeon).", "phonopy, phonon dispersion from given force constants (11 atoms): 1 s on 1 vCPU (Intel Xeon).", "Together these used 3.9 vCPU-hours."]}}